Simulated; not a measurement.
{"fragment": "CH3", "formula": "CH3", "covered_by": "CH3*, 7 in the cell, or 7.7 a nm²", "face": "CoAl(110)", "about": "Part of a network of reactions for the thermal atomic layer deposition of CoAl on itself. The slab was cut from the crystal at rev-vdW-DF2's lattice (a = 2.839 Å), and is 6.2 Å thick, with its lowest 50% of atoms held and Al and Co outermost. It's the face that NiAl and RhAl have lowest in rev-vdW-DF2, and its surface energy is 5% above that of CoAl's own lowest, (210), at the middle of the film's range of chemical potentials. In rev-vdW-DF2's tests of this slab with Cl, CO and an adatom, a finer k-mesh than the energies' moved an energy of adsorption by up to 0.02 eV (0.8%), a wider cell (where the site was the same) by 0.006 eV (0.3%), and more held layers by 0.04 eV (1.9%), where the percentages are of those energies' mean size. The clean slab has no moment in rev-vdW-DF2, but r²SCAN+rVV10 has a magnetic state that is 41 meV an atom lower, which isn't used.", "method": "Plane-wave PAW DFT in our DFT code. rev-vdW-DF2 made the structures and vibrations, from starts that learned potentials proposed, and r²SCAN+rVV10, optB88-vdW and RPBE are single points on those structures. optB88-vdW is close kin to rev-vdW-DF2, so their agreement shows little. RPBE has no dispersion, so it binds large fragments too weakly, to the slab and to each other. A star marks what is adsorbed. Energies are electronic, with no zero-point energy unless they say so. PET-MAD ran with D3 dispersion. The slab is Al32Co32, with its lowest 32 atoms held, in a cell of 0.91 nm² by 22.5 Å, with a dipole correction. Its k-mesh is 2×2 shifted for structures and 3×3 shifted for energies, which are extrapolated from a Gaussian smearing of 0.2 eV. Each energy had a search for lower electronic states. rev-vdW-DF2's also tested for a magnet, and the other methods have spin only where it found one. In a bond or a structure the slab's atoms are marked (s) and the layer's (l), and z is from the slab's highest atom under the layer alone. Atoms count as bonded within 1.22 times the sum of their covalent radii plus 0.1 Å, and hollows of different stacking aren't told apart. Wavenumbers are with the slab held still, so by the reduced mass the stretch of a bond to one of its atoms is too low, by up to about half where that atom is much the lighter. The layer is held still too, so the stretch of a heavy atom's bond to one of its light atoms can be several times too low. The layer's copies are spectators, and whatever the equation names is added to them. Every structure has that same count, which stay whole on the slab but are arranged anew, and its energy is taken against the layer alone, as its own search arranged it, which needn't be the lowest way. What is added can squeeze the spectators into the rest of a small cell, which can cost more than on a wide face at this coverage. Only a metal atom that is added, bare or in a complex, may bond to spectators, and not if one of its ligands is their like. Any other bond to one counts as another species, and so as another step. Whether such a layer would form, or last at a process's temperature, isn't tested here.", "the_layer_alone_in_rev-vdW-DF2": {"copies_by_their_bonds": {"C to 1 Al and 1 Co": 4, "C to 1 Co": 2, "C to 1 Al and 2 Co": 1}}, "known_errors": ["Against 9 binding energies of H, O and small molecules on Ru, Rh and Ir, derived from measurements, the mean absolute error was 0.33 eV (29% of the mean size) in rev-vdW-DF2, 0.49 (43%) in r²SCAN+rVV10, 0.33 (29%) in optB88-vdW and 0.29 (25%) in RPBE. In rev-vdW-DF2, all of them were too strong. RPBE's error is mostly that of NH₃ and two alkanes, which it binds too weakly or not at all. In rev-vdW-DF2, 7 differences between them of over 0.2 eV (0.61 on average) were 25% off, and 100% had the right sign. So rev-vdW-DF2 missed our pass mark (0.2 eV and 25%, with differences under 50% off and 85% right in sign). Trends between faces are barely tested. No measured case had a halogen, a precursor or a large ligand, or was on Mo or a compound.", "That check is of clean faces. Among spectators only two values were checked, water's binding among O on Ru and CO's barrier to burning among O on Rh (with 0.44 of a layer, against the measured 0.5), and the mean absolute error was 0.18 eV (20% of the mean size) in rev-vdW-DF2, 0.33 (37%) in r²SCAN+rVV10, 0.18 (21%) in optB88-vdW and 0.27 (30%) in RPBE. These are too few for a pass.", "A lower arrangement may exist. A fragment that is no step's reactant has seldom had such a start.", "Of 161 random states and tops on covered faces, a search twice as long from another seed found one lower by over 0.1 eV for 29 (18%), by 1.12 eV at most, and only a higher one for 25. It found one for 1 of the 2 that had none.", "In 14 random cases with no spin in the narrower cells, VASP's r²SCAN+rVV10 gave the saddles' heights over their two ends within 0.008 eV of this program's on average (1.0% of their mean size), and 0.04 eV at worst."], "search": "The learned potential PET-MAD relaxed 72 starts, and then 32 changes to the lowest. Some were set aside, as a spectator broke up (13 starts); a spectator rose out of contact with the slab (6 starts). Another learned potential relaxed the lowest again. DFT relaxed 5 of the proposed structures.", "reaction": "CH3(g) → CH3*", "its_energy_eV": {"covered": {"rev-vdW-DF2": -1.29, "r²SCAN+rVV10": -1.17, "optB88-vdW": -1.28, "RPBE": -0.61, "range": "0.68 eV, 63% of their mean size (0.12 eV without RPBE)", "signs": "agree"}, "clean": {"rev-vdW-DF2": -2.3, "r²SCAN+rVV10": -2.32, "optB88-vdW": -2.18, "RPBE": -1.69}}, "rise_from_the_clean_face_eV": {"rev-vdW-DF2": 1.01, "r²SCAN+rVV10": 1.15, "optB88-vdW": 0.89, "RPBE": 1.08, "range": "0.26 eV, 25% of their mean size (0.26 eV without RPBE)", "signs": "agree"}, "in_rev-vdW-DF2": {"bonded": "C to 2 Al and 1 Co", "bonded_on_the_clean_face": "C to 1 Al and 2 Co", "bonds_to_the_slab_Å": {"C1–Co(s)": [2.08], "C1–Al(s)": [2.45, 2.45]}, "own_bonds_Å": {"C1–H2": 1.11, "C1–H3": 1.1, "C1–H4": 1.11}, "bader_charge_e": -0.52, "bader_charges_e": {"C1": -0.51, "H2": -0.02, "H3": 0.04, "H4": -0.02}, "work_function_eV": {"the_layer_alone": 4.26, "with_it": 4.28}, "moment_of_the_cell_μB": 0.66, "wavenumbers_cm-1": "185 242 362 365 459 717 1209 1362 1382 2866 2903 2962", "to_the_nearest_spectators_Å": ["H2–H(l) 2.04", "H4–H(l) 2.05", "H3–H(l) 2.12"], "structure_Å": "C1 0.00 0.00 1.70; H2 -0.07 -1.02 2.12; H3 -0.80 0.57 2.20; H4 0.94 0.40 2.12; Al(s) 1.59 0.62 -0.06; Al(s) -0.05 -1.70 -0.06; Co(s) -0.83 0.59 -0.11; H(l) 0.71 -2.89 2.41; H(l) 2.97 0.30 2.42; H(l) -0.31 2.61 2.41"}, "doubts": ["Some of these results are doubtful; see the notes after them."], "notes_on_the_results": {"doubts": ["CH3* has a moment, but r²SCAN+rVV10 would make the whole slab a magnet. So that method ran without spin, and its energy includes rev-vdW-DF2's change with spin, of -0.01 eV.", "CH3* had the program's warning on its electronic state: unconfirmed state."]}, "run_times": ["a search for a fragment's layers with the learned potential PET-MAD (116 atoms): 4,839 s on 16 vCPUs (AMD EPYC).", "anneals by molecular dynamics, and relaxations with a learned potential, and not DFT, 2 runs (92 to 96 atoms): 87 s each on one shared H100.", "relaxations with a learned potential, and not DFT, 3 runs (92 to 96 atoms): 2 s each on one shared H100.", "rev-vdW-DF2 relaxation of a slab in our DFT code, 13 runs (92 to 96 atoms): 51 to 212 s each on 16 vCPUs (AMD EPYC, Intel Xeon).", "rev-vdW-DF2 single point on a slab in our DFT code, with a search for lower electronic states, 6 runs (92 to 96 atoms): 17 to 1,505 s each on 16 vCPUs (AMD EPYC, Intel Xeon).", "a search for a fragment's poses with the learned potential PET-MAD (68 atoms): 111 s on 16 vCPUs (AMD EPYC).", "a search for a fragment's poses among spectators with the learned potential PET-MAD (96 atoms): 497 s on 16 vCPUs (Intel Xeon).", "r²SCAN+rVV10 single point on a slab in our DFT code, with a search for lower electronic states, 2 runs (92 to 96 atoms): 101 to 268 s each on 16 vCPUs (AMD EPYC, Intel Xeon).", "optB88-vdW single point on a slab in our DFT code, with a search for lower electronic states, 2 runs (92 to 96 atoms): 39 to 5,322 s each on 16 vCPUs (AMD EPYC, Intel Xeon).", "RPBE single point on a slab in our DFT code, with a search for lower electronic states, 2 runs (92 to 96 atoms): 32 to 147 s each on 16 vCPUs (AMD EPYC).", "rev-vdW-DF2 force constants of an adsorbate by finite differences in our DFT code (96 atoms): 602 s on 16 vCPUs (Intel Xeon)."]}